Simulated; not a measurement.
{"formula": "Nb6FeIr", "space_group": "Pm-3", "property": "magnetic ground state among collinear orders", "method": {"name": "r²SCAN", "program": "dft", "known_error": "On metals of V to Ni other than oxides and halides in our tests, it told rightly whether a magnet has a net moment or is an antiferromagnet in 82 of 96, made strong magnets' net moments 14% too large on average, and gave moments to 13 of 22 that have no magnetic order. Its competing phases and elements may have used any of our builds. Put on one zero, their energies agreed within 0.13 meV per atom in nine of ten, but about one magnetic run in fifty ended in another state."}, "notes": ["The moments are spins alone, and a site's is that within a sphere whose radius is about 0.4 of its atom's shortest bond.", "The values with spin–orbit coupling rest on a further run, with no atom moved and the spins started along c. All the others leave it out.", "r²SCAN puts the magnetic metals Cr, Fe and Co too low in energy beside many of their compounds, so one that has been made can seem unstable, most of all where that element is among its competing phases.", "Plain r²SCAN's moments in the antiferromagnetic metals that we tested were about right where the measured ones are large, but 1 to 2 μB too high where those are about 2 μB or less. Plain r²SCAN also gives moments, small or large, to many metals that have no magnetic order."], "caution": "Some of these results are doubtful; see the notes after them.", "values": {"magnetic_order": "antiferromagnetic", "kind_of_order_is_decided_in_this_method": true, "net_moment_μB_per_formula_unit": 0.0, "site_moments_μB": {"Fe": [2.67, -2.67]}, "with_spin_orbit": {"sizes_of_spin_moments_μB": {"Fe": 2.69}}, "without_it_on_the_same_k_points": {"sizes_of_spin_moments_μB": {"Fe": 2.7}}, "list_of_orders": [{"order": "the ground state's order (spins opposed in all of the Fe–Fe pairs at 5.13 Å)", "energy_meV_per_magnetic_atom": -184}, {"order": "spins opposed in 2/3 of the Fe–Fe pairs at 5.13 Å", "energy_meV_per_magnetic_atom": -137}, {"order": "spins opposed in 1/3 of the Fe–Fe pairs at 5.13 Å", "energy_meV_per_magnetic_atom": -59}, {"order": "parallel spins", "energy_meV_per_magnetic_atom": 0}]}, "structure": {"cell": {"a": 5.129}, "sites": [["Nb", "6f", 0.2492, 0, 0.5], ["Fe", "1a", 0, 0, 0], ["Ir", "1b", 0.5, 0.5, 0.5]], "relaxed_in": "r²SCAN", "starting_structure": "a calculated one, made by putting other elements into a structure from the Materials Project or the Crystallography Open Database and relaxing it with the learned potential PET-OMat"}, "ground_state": {"method": "r²SCAN", "program": "dft", "energy_above_hull_meV_per_atom": 11}, "notes_on_the_results": {"notes": ["By their coarse meshes of k-points, the list's energies can be several meV off.", "Spins are opposed in all of the Fe–Fe pairs at 5.13 Å and in none at 7.25 Å. The spins form alternating (111) layers, 3.0 Å apart.", "This is the lowest state found from five collinear starts. The list's distances and energies, per Fe, are from rougher runs with fewer k-points, on the structure relaxed from parallel spins. With the full k-points, and relaxed only where that promised a gain, this state lies 180 meV per Fe below parallel spins. Relaxing this order promised next to no gain, so its structure is the one to which the parallel start relaxed. The list leaves out the state without moments, which lies at +228."]}}